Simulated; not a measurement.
{"formula": "CsPbI3", "space_group": "Pnma", "property": "the band gap in LAK, TASK, mTASK or HLE17, semilocal stand-ins for a hybrid", "method": {"name": "a meta-GGA made for gaps, starting from the crystal as relaxed in r²SCAN+rVV10", "program": "VASP 6.6.1", "settings": {"functional": "HLE17"}, "run_in": "HLE17", "in_general": "Each meta-GGA is self-consistent on the ground state's structure and magnetic order, without spin–orbit coupling. Against measured gaps, our mean signed errors for s–p semiconductors and for insulators over 4.5 eV were: TASK +0.1 and −0.5 eV, mTASK +0.4 and +0.5, LAK −0.2 and −2.4, HLE17 −0.3 and −1.7, and r²SCAN −0.6 and −2.5. All were low for oxides with empty d shells, and TASK averaged −0.7 in oxides and fluorides. VASP gives the levels, and our own scripts find the band edges. Any check in GPAW calls Libxc through a wrapper of our own for LAK and HLE17, and makes some of its PAW files afresh.", "caveats": ["HLE17's authors scaled its exchange and correlation empirically, partly to match semiconductors' measured band gaps, and this crystal may have been among those used.", "Two forms have this group. This is the black perovskite, and the yellow form is calculated apart."]}, "values": {"band_gap_in_HLE17_in_eV": 2.47, "excess_of_the_least_direct_gap_over_the_band_gap_in_HLE17_in_eV": 0}, "structure": {"cell": {"a": 9.057, "b": 12.462, "c": 8.275}, "sites": [["Cs", "4c", 0.09, 0.25, 0.4608], ["Pb", "4a", 0, 0, 0], ["I", "4c", 0.4975, 0.25, 0.5826], ["I", "8d", 0.1898, 0.5392, 0.6788]], "relaxed_in": "r²SCAN+rVV10", "starting_structure": "a measured one from the Crystallography Open Database"}, "notes_on_the_results": {"notes": ["Band gap in HLE17, by VASP, on the structure that r²SCAN+rVV10 gave: 2.47 eV, direct, at Γ.", "Band gap in r²SCAN+rVV10 itself, by our DFT code in the ground state: 2.06 eV, direct, at Γ."]}, "run_times": {"this_calculation": ["VASP, HLE17 ground state and band-edge search (20 atoms, 18 k-points): 19 min on 16 vCPUs (AMD EPYC)."]}}